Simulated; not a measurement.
{"formula": "LuTe3", "space_group": "Cmcm", "property": "Seebeck coefficient against doping and temperature", "of": {"carriers": "electrons"}, "method": {"name": "Boltzmann equation at a constant relaxation time, on r²SCAN's bands with spin–orbit coupling and without rVV10", "program": "The DFT code and BoltzTraP2 26.3.1", "known_error": "In our tests on six undoped semimetals at 300 K, it had the wrong sign in four, and missed the measured coefficients by 9 to 177 μV/K. In later tests with the DFT code on ScAs and WSi₂, whose bands overlap by over 1 eV, it had the right signs, and missed their small coefficients by up to 7 μV/K. Our only test on a doped crystal whose bands overlap by over 0.1 eV in r²SCAN was Cu₃SbSe₄, which is really a semiconductor, and there it missed measured coefficients by up to 340 μV/K. Our checks add no k-points between the lines that a note describes, so a value can occasionally be off by several times what they show, above all where many bands cross near an edge, as in a supercell."}, "notes": ["Each mass is that of one parabolic band with as many electrons and the same conductivity or Seebeck coefficient. Those are of the electrons alone, and count the undoped crystal's own among them. The Seebeck mass is null where no such band was found.", "While one sign of carrier conducts, the coefficient depends on how the relaxation time changes with energy, and not on its length. The second set of values has scattering in proportion to the density of states, which in doped crystals missed measurements by more, nearly always falling short, and sometimes had the wrong sign. Among undoped semimetals it had the measured sign in CoSi, NbP, NbAs, TaAs and ScAs, but on r²SCAN's bands not in Fe₂VAl.", "Doping only moves the Fermi level in the static crystal's bands, which is crude at 10²¹ per cm³. Phonon drag and polarons are left out, and whether the crystal can be so doped or so heated isn't calculated."], "caution": "Some of these results are doubtful; see the notes after them.", "values": {"net_doping_per_cm3": [1e+18, 1e+19, 1e+20, 1e+21], "seebeck_coefficient_microvolt_per_K": {"300 K": [-4, -4, -3, -2], "600 K": [-7, -7, -7, -4], "900 K": [-10, -10, -10, -7]}, "seebeck_coefficient_with_scattering_by_density_of_states_microvolt_per_K": {"300 K": [-19, -18, -15, -4], "600 K": [-31, -31, -28, -11], "900 K": [-39, -38, -36, -19]}, "seebeck_coefficient_by_axis_microvolt_per_K": {"a": {"300 K": [-4, -4, -4, -2], "600 K": [-7, -7, -7, -4], "900 K": [-10, -10, -10, -7]}, "b": {"300 K": [3, 3, 2, 3], "600 K": [12, 12, 11, 8], "900 K": [29, 29, 27, 18]}, "c": {"300 K": [-4, -4, -3, -2], "600 K": [-7, -7, -7, -4], "900 K": [-10, -10, -10, -6]}}, "conductivity_over_relaxation_time_1e18_per_ohm_m_s": {"300 K": [720, 720, 720, 760], "600 K": [720, 720, 720, 760], "900 K": [720, 720, 720, 760]}, "conductivity_over_relaxation_time_by_axis_1e18_per_ohm_m_s": {"a": {"300 K": [1000, 1000, 1000, 1100], "600 K": [1000, 1000, 1000, 1100], "900 K": [1000, 1000, 1000, 1100]}, "b": {"300 K": [4.0, 4.0, 4.0, 3.9], "600 K": [4.1, 4.1, 4.1, 3.8], "900 K": [4.3, 4.3, 4.2, 3.8]}, "c": {"300 K": [1100, 1100, 1100, 1200], "600 K": [1100, 1100, 1100, 1200], "900 K": [1100, 1100, 1100, 1200]}}, "undoped_seebeck_coefficient_microvolt_per_K": {"300 K": -4, "600 K": -7, "900 K": -10}, "undoped_seebeck_coefficient_with_scattering_by_density_of_states_microvolt_per_K": {"300 K": -19, "600 K": -31, "900 K": -39}, "undoped_seebeck_coefficient_by_axis_microvolt_per_K": {"a": {"300 K": -4, "600 K": -7, "900 K": -10}, "b": {"300 K": 3, "600 K": 12, "900 K": 29}, "c": {"300 K": -4, "600 K": -7, "900 K": -10}}, "undoped_conductivity_over_relaxation_time_1e18_per_ohm_m_s": {"300 K": 720, "600 K": 720, "900 K": 720}, "undoped_conductivity_over_relaxation_time_by_axis_1e18_per_ohm_m_s": {"a": {"300 K": 1000, "600 K": 1000, "900 K": 1000}, "b": {"300 K": 4.0, "600 K": 4.1, "900 K": 4.3}, "c": {"300 K": 1100, "600 K": 1100, "900 K": 1100}}, "undoped_carriers_of_each_sign_per_cm3": {"300 K": 4.6e+21, "600 K": 4.6e+21, "900 K": 4.6e+21}, "fermi_level_above_the_conduction_band_bottom_eV": {"300 K": [1.22, 1.22, 1.24, 1.38], "600 K": [1.23, 1.23, 1.24, 1.38], "900 K": [1.24, 1.24, 1.26, 1.39]}, "conductivity_mass_in_electron_masses": {"300 K": [0.31, 0.31, 0.31, 0.32], "600 K": [0.31, 0.31, 0.31, 0.32], "900 K": [0.31, 0.31, 0.31, 0.32]}, "seebeck_mass_in_electron_masses": {"300 K": [0.6, 0.6, null, null], "600 K": [0.59, 0.59, 0.58, 0.43], "900 K": [0.59, 0.58, 0.57, 0.44]}, "highest_power_factor_over_relaxation_time_1e10_W_per_m_K2_s": {"300 K": null, "600 K": 3.4, "900 K": 7.0}, "doping_at_that_power_factor_per_cm3": {"300 K": null, "600 K": 1e+17, "900 K": 1e+17}, "seebeck_coefficient_at_that_power_factor_microvolt_per_K": {"300 K": null, "600 K": -7, "900 K": -10}, "overlap_of_these_bands_eV": 3.97}, "structure": {"cell": {"a": 4.223, "b": 25.357, "c": 4.346}, "sites": [["Lu", "4c", 0, 0.1709, 0.25], ["Te", "4c", 0, 0.2937, 0.25], ["Te", "4c", 0, 0.5737, 0.25], ["Te", "4c", 0, 0.9262, 0.25]], "relaxed_in": "r²SCAN+rVV10", "starting_structure": "a calculated one from the Materials Project"}, "ground_state": {"method": "r²SCAN+rVV10", "program": "dft", "energy_above_hull_meV_per_atom": 30, "magnetic_order": "none"}, "notes_on_the_results": {"notes": ["The undoped crystal's own electrons and holes change the coefficient by 10 μV/K or more up to 10²¹ per cm³ at 300 K, up to 10²¹ at 600 K and up to 10²¹ at 900 K, and the second set's often at heavier doping and lower temperature too. Those values hang on the overlap, and on giving electrons and holes the same relaxation time. r²SCAN can close a real gap.", "The bands have an overlap of 3.97 eV, against an overlap of 4.04 eV without spin–orbit coupling. A narrow gap or an overlap can change much with the method, and these results with it.", "The sums count the calculated bands' states within 1.2 eV of the band edges, with BoltzTraP2's limit on the Fermi function's argument (fd._FD_XMAX) set to 60. For the second set, our script finds the mean squared velocity at each energy in bins of 0.005 meV, on up to eight randomly shifted k-meshes. Some of the higher conduction bands in that range were left out, which can make the values at 900 K slightly off.", "BoltzTraP2 interpolated the bands from 1,367 k-points that symmetry leaves distinct, and misses further points in and around the overlap by about 8 meV. The crystal's lattice planes lie up to 12.7 Å apart, so each k-point near a band edge was put on a line of 12 across the zone, at right angles to those planes. As a check, the sums were repeated with lines of half as many, and with a Fourier series that is smoother from one line to the next, and on a coarser mesh of the interpolated bands, each time with other random shifts. That changes the given tables of Seebeck coefficients and conductivities by 3% or less, with a coefficient's size taken as at least 86 μV/K and at most 500. Any that it changes by over 5%, or doesn't give, is null, as is an axis's coefficient wherever its conductivity is. So is any mass or power factor that rests on one, or itself changes by over 10%, or whose best doping isn't settled.", "If the real crystal has a gap, even HSE06 may leave it too narrow or closed, since the structure was relaxed without one, which can move the bonds that set it.", "The undoped values hang on the overlap, and the coefficient above all on the assumption that electrons and holes have the same relaxation time.", "The values without an axis are for grains of all orientations side by side. It can conduct under 5% as well along b as it does at best, so the coefficient there is of little use, and a few carriers of the other sign can set it.", "The highest power factor is sought among the dopings of 10¹⁷ to 10²¹ per cm³ that give the coefficient the carriers' own sign, and leave the Fermi level within 0.5 eV of the overlap. At 600 and 900 K it is still rising at one of those limits. At 600 and 900 K its coefficient is under 100 μV/K in size, so the carriers' own conduction of heat would leave a poor thermoelectric."]}, "run_times": {"this_property": ["r²SCAN single point, 2 runs (8 atoms): 8 s (60 k-points) and 26 s (480 k-points) on 4 vCPUs (AMD EPYC).", "r²SCAN single point with band energies (8 atoms, 243 k-points, bands at 179 k-points): 15 s on 16 vCPUs (AMD EPYC).", "r²SCAN+SOC single point with band energies, 7 runs (8 atoms, 240 k-points): from 31 s (bands at 50 k-points) to 60 s (bands at 136 k-points) on 16 vCPUs (AMD EPYC), summing to 5.4 min.", "r²SCAN+SOC single point with band energies, 3 runs (8 atoms, 240 k-points): from 65 s (bands at 187 k-points) to 2.0 min (bands at 186 k-points) on 16 vCPUs (Intel Xeon), summing to 4.3 min.", "BoltzTraP2, band interpolation and Boltzmann transport, 4 runs (8 atoms, 20 bands): from 80 s to 2.5 min (both of those: 1,367 irreducible k-points) on 4 vCPUs, summing to 8.0 min.", "Together these used 3.2 vCPU-hours."]}}